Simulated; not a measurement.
{"formula": "Ni6Be5B", "space_group": "Cmmm", "property": "magnetic ground state among collinear orders", "method": {"name": "r²SCAN", "program": "dft", "known_error": "On metals of V to Ni other than oxides and halides in our tests, it told rightly whether a magnet has a net moment or is an antiferromagnet in 82 of 96, made strong magnets' net moments 14% too large on average, and gave moments to 13 of 22 that have no magnetic order. Its competing phases and elements may have used any of our builds. Put on one zero, their energies agreed within 0.13 meV per atom in nine of ten, but about one magnetic run in fifty ended in another state."}, "notes": ["The moments are spins alone, and a site's is that within a sphere whose radius is about 0.4 of its atom's shortest bond.", "A label such as Ni1 counts that element's sites, in the structure's order.", "The polarisation is averaged over about 0.1 eV.", "Moments that are too large can reverse the polarisation's sign, as they do in iron.", "In our tests r²SCAN made most magnetic metals' net moments too large, a few by over half. A weak moment can be several times too large, and even a large one may not be real."], "caution": "Some of these results are doubtful; see the notes after them.", "structure": {"cell": {"a": 3.639, "b": 10.914, "c": 5.139}, "sites": [["Ni", "4k", 0, 0, 0.2597], ["Ni", "8n", 0, 0.3386, 0.2549], ["Be", "2b", 0.5, 0, 0], ["Be", "4i", 0, 0.169, 0], ["Be", "4j", 0, 0.1717, 0.5], ["B", "2c", 0.5, 0, 0.5]], "relaxed_in": "r²SCAN", "starting_structure": "a calculated one from the Alexandria database"}, "values": {"magnetic_order": "ferromagnetic", "kind_of_order_is_decided_in_this_method": false, "net_moment_μB_per_formula_unit": 1.25, "magnetisation_T": 0.14, "site_moments_μB": {"Ni1": 0.22, "Ni2": 0.21}, "spin_polarisation_at_fermi_level_percent": 13, "list_of_orders": [{"order": "parallel spins", "energy_meV_per_magnetic_atom": 0}, {"order": "no moments", "energy_meV_per_magnetic_atom": 3.3}]}, "ground_state": {"method": "r²SCAN", "program": "dft", "energy_above_hull_meV_per_atom": 35}, "notes_on_the_results": {"notes": ["By their coarse meshes of k-points, the list's energies can be several meV off.", "The magnetic order is undecided, since the lowest states are too close to rank with confidence. One of them has no moments, and the values are for another. DFT often gives a metal weak moments that the real one lacks, so this one's may not be real.", "This is the lowest state found from 35 collinear starts. The list's distances and energies, per Ni, are from rougher runs with fewer k-points, on the structure relaxed from parallel spins. With the two compared states relaxed and with the full k-points, the best other state lies 2.8 meV per Ni higher."]}}